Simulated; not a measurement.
{"formula": "BaNiC2", "space_group": "Amm2", "property": "lattice thermal conductivity", "of": {"temperature_K": 600}, "method": {"name": "the phonons' Boltzmann equation with three-phonon, four-phonon and isotope scattering, and wave-like tunnelling between branches, on forces from r²SCAN", "program": "The DFT code, phono3py 4.13 and FourPhonon 1.3, with our own scripts for the force constants", "known_error": "In our test of r²SCAN near 300 K on 44 crystals that are bonded in three dimensions, it lay typically 13% above single crystals' measured values and 50% above polycrystals', and one in ten was off by a factor of 2."}, "notes": ["The crystal is taken as perfectly ordered, and any mixing of its elements on one kind of site, as in a solid solution, would usually lower the conductivity, and greatly if their masses differ widely.", "The conductivity is a mean over directions, for the perfect lattice as it is at 0 K, whether or not that survives to this temperature.", "The force constants were fitted to the forces in 192 randomly displaced supercells, with Born charges found by perturbation theory with r²SCAN.", "The strongest bonds set the cubic forces' share, which says little of a loosely held atom.", "The carriers' medians are weighted by the heat that each mode carries, and that of the free path needn't be the product of the other two. These medians follow whichever modes still carry the heat, so more scattering can raise them.", "Branches are counted from the lowest at each wavevector.", "The phonons' mesh has 4,290 wavevectors, and a listed mode's share of the heat is that of all its equivalent wavevectors together. The modes nearest Γ also stand for the longer waves that the mesh misses, so their shares, and those of the lowest frequencies, depend on the mesh.", "Tunnelling between branches is in the conductivity, and is left out of the shares of the heat and of the medians.", "The grains' walls are taken to scatter every phonon. The values by axis within one grain include tunnelling.", "Wavevectors q are in the reciprocal axes of the conventional cell.", "The remaining notes are on the crystal's structure and ground state.", "In an intermetallic compound, boride, carbide or silicide of a transition metal, the gap in r²SCAN can be too wide as well as too narrow."], "caution": "The crystal's structure or ground state is in some doubt; see the notes after the results.", "values": {"conductivity_W_per_m_K": 5.3, "conductivity_by_axis_W_per_m_K": {"a": 4.2, "b": 5.8, "c": 5.9}, "isotopically_pure_conductivity_W_per_m_K": 5.4, "conductivity_in_100_nm_grains_W_per_m_K": 3.8, "conductivity_by_axis_within_one_100_nm_grain_W_per_m_K": {"a": 2.8, "b": 4.3, "c": 4.4}, "frequency_below_which_heat_is_carried_in_100_nm_grains_cm-1": {"50%": 91, "90%": 303}, "percent_of_heat_by_the_lowest_three_branches_in_100_nm_grains": 64, "lattice_thermal_diffusivity_mm2_per_s": 2.2, "isochoric_heat_capacity_MJ_per_m3_K": 2.39, "heat_carriers": {"median_free_path_nm": 22, "median_speed_km_per_s": 2.7, "median_lifetime_ps": 7.9, "percent_of_heat_capacity_that_carries_half_the_heat": 1.6}, "frequency_below_which_heat_is_carried_cm-1": {"50%": 72, "90%": 184}, "percent_of_heat_by_frequency_cm-1": {"0 to 50": 34, "50 to 100": 31, "100 to 150": 16, "150 to 200": 10, "200 to 250": 0, "250 to 300": 1, "300 to 350": 3, "over 350": 4}, "percent_of_heat_by_branch": {"1": 20, "2": 19, "3": 34, "4": 8, "5": 9, "6": 3, "7 to 12": 8}, "modes_that_carry_the_most_heat": [{"branch": 3, "at": "q = (0, 0, 1/11)", "equivalent_wavevectors": 2, "frequency_cm-1": 26, "speed_km_per_s": 5.3, "lifetime_ps": 95, "percent_of_heat": 2.7}, {"branch": 3, "at": "q = (0, 1/13, 0)", "equivalent_wavevectors": 2, "frequency_cm-1": 33, "speed_km_per_s": 5.7, "lifetime_ps": 63, "percent_of_heat": 2.5}, {"branch": 3, "at": "q = (1/15, 1/13, 0)", "equivalent_wavevectors": 4, "frequency_cm-1": 39, "speed_km_per_s": 5.1, "lifetime_ps": 38, "percent_of_heat": 1.9}, {"branch": 3, "at": "q = (1/15, 0, 0)", "equivalent_wavevectors": 2, "frequency_cm-1": 26, "speed_km_per_s": 5.0, "lifetime_ps": 66, "percent_of_heat": 1.8}, {"branch": 1, "at": "q = (1/15, 0, 1/11)", "equivalent_wavevectors": 4, "frequency_cm-1": 21, "speed_km_per_s": 2.9, "lifetime_ps": 100, "percent_of_heat": 1.6}, {"branch": 3, "at": "q = (1/15, 1/13, 1/11)", "equivalent_wavevectors": 8, "frequency_cm-1": 48, "speed_km_per_s": 5.1, "lifetime_ps": 16, "percent_of_heat": 1.4}, {"branch": 2, "at": "q = (0, 1/13, 1/11)", "equivalent_wavevectors": 4, "frequency_cm-1": 25, "speed_km_per_s": 3.2, "lifetime_ps": 66, "percent_of_heat": 1.3}, {"branch": 3, "at": "q = (1/15, 0, 1/11)", "equivalent_wavevectors": 4, "frequency_cm-1": 36, "speed_km_per_s": 5.0, "lifetime_ps": 28, "percent_of_heat": 1.3}], "heat_capacity_weighted_anharmonic_linewidth_percent_of_frequency": 3.5, "cubic_forces_at_classical_thermal_displacements_percent_of_harmonic": 26, "four_phonon_percent_of_heat_carrying_phonons_scattering": 12, "tunnelling_percent_of_conductivity": 2}, "structure": {"cell": {"a": 4.395, "b": 4.628, "c": 6.192}, "sites": [["Ba", "2a", 0, 0, 0], ["Ni", "2b", 0.5, 0, 0.3761], ["C", "4e", 0.5, 0.1431, 0.6822]], "relaxed_in": "r²SCAN", "starting_structure": "a calculated one from the Alexandria database"}, "ground_state": {"method": "r²SCAN", "program": "dft", "energy_above_hull_meV_per_atom": 51, "magnetic_order": "none"}, "notes_on_the_results": {"notes": ["The conductivity would be 2% lower in the relaxation-time approximation.", "Our own correction for the longest sound waves, which phono3py's mesh samples poorly, gives 9% of the conductivity.", "No value is given without four-phonon scattering, since it came out over three times as high or unphysical, as can happen where a mode has almost no three-phonon decay on the mesh.", "By the fitted force constants, the lowest optical mode at Γ is 130 cm⁻¹, moving the atoms mostly along c, with 51% of its kinetic energy on Ni, 37% on Ba and 12% on C; and the lowest mode of the waves that double the cell, at q = (1/2, 0, 1), is 76 cm⁻¹, with 76% of its kinetic energy on Ba, 13% on Ni and 11% on C. A mode can be low because its atoms are heavy, so these shares needn't show which atom is held most loosely.", "A separate calculation of its harmonic spectrum, by frozen waves, found no imaginary mode at its own wavevectors.", "The remaining notes are on the crystal's structure and ground state.", "Another structure of this formula, one from our own calculations in space group P4/nmm, lies 22 meV per atom below the crystal."]}, "run_times": {"this_property": ["Drawing of randomly displaced supercells: 1 s on 4 vCPUs (AMD EPYC).", "r²SCAN single point, 180 runs: from 7 s (20 atoms, 60 k-points) to 35 s (32 atoms, 96 k-points) on 16 vCPUs, summing to 43 min.", "r²SCAN single point, 16 runs: from 19 s (16 atoms, 63 k-points) to 28 s (20 atoms, 48 k-points) on 4 vCPUs (AMD EPYC), summing to 6.0 min.", "r²SCAN DFPT permittivity and Born charges with their ground state (4 atoms, 576 k-points, 2,352-point k-mesh for the density and further k-points of its own for the field's response): 32 s on 16 vCPUs (AMD EPYC).", "phono3py and FourPhonon, phonon Boltzmann transport with three-phonon scattering and randomly sampled four-phonon processes, after a fit of force constants to given forces (4 atoms, 4,290 three-phonon q-points): 5.3 min on 16 vCPUs (AMD EPYC).", "Together these used 13 vCPU-hours."]}}